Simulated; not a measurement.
{"title": "SnCl₂(g) → SnCl₂*, at two bonded surface atoms (bare Si and bare Si) on otherwise H-covered Si(110)", "sort": "addition to dangling bonds", "process": "epitaxy on Si from the vapour, or its doping, pretreatment or contamination", "equation": "SnCl₂(g) → SnCl₂*", "surface": "H-covered Si(110): unreconstructed. Each dangling bond bears H, except at the reacting site. The site is two bonded surface atoms (Si and Si), which are bare. What it costs to uncover a site isn't counted. In the equation, * marks a group on the surface.", "molecules": ["tin dichloride"], "series": [{"series": "addition to dangling bonds, as the reaction changes (crystal: Si; face: (110); cover of the other sites: H; at two bonded surface atoms (bare Si and bare Si))", "what_changes": "the reaction", "here": "SnCl₂(g) → SnCl₂*"}, {"series": "addition to dangling bonds, as the face changes (reaction: SnCl₂(g) → SnCl₂*; crystal: Si; cover of the other sites: H)", "what_changes": "the face", "here": "(110), at two bonded surface atoms (bare Si and bare Si)"}, {"series": "addition to dangling bonds, as the crystal changes (reaction: SnCl₂(g) → SnCl₂*; face: (110); cover of the other sites: H; site: two bonded surface atoms)", "what_changes": "the crystal", "here": "Si, at two bonded surface atoms (bare Si and bare Si)"}, {"series": "addition to dangling bonds, as the site's atoms change (reaction: SnCl₂(g) → SnCl₂*; crystal: Si; face: (110); cover of the other sites: H; site: two bonded surface atoms)", "what_changes": "the site's atoms", "here": "at two bonded surface atoms (bare Si and bare Si)"}], "method": {"slab": "The slab has 5 atomic layers, and was built at the bulk's r²SCAN+rVV10 lattice constants. Its lowest layer is held, as is the underside's ending of H. The top's reconstruction and cover were chosen, and weren't tested against others. For this record DFT relaxed all but the 24 held atoms of the slab's 82 (Si₆₀H₂₂), in a periodic cell of 11.53 by 10.87 Å at 90° (1.25 nm²) that is 27.5 Å high.", "dft": "Plane-wave PAW DFT in our DFT code, with a cutoff of 510 eV (around which the plane waves fade out), a 2×2 mesh of k-points shifted from Γ by 0.5 and 0.5 of a step, Gaussian smearing of 0.02 eV and a dipole correction. Each gas is one molecule in a box, at the same cutoff. Structures were converged on r²SCAN+rVV10's own forces, to 0.03 eV/Å unless a doubt says otherwise, by our optimiser, in which a learned potential only chooses the next point. Each energy is then a single point with a search for lower electronic states, magnetic ones included. The values in HSE06-D3(BJ), rev-vdW-DF2 and RPBE are such single points on r²SCAN+rVV10's structures, and not those methods' own minima or saddles. RPBE has no dispersion term, so can put a state that dispersion binds, as it does a large adsorbed molecule, far too high. The values on a finer k-mesh are single points on the same structures. VASP 6.6.1 repeated r²SCAN+rVV10's single points, with its own PAW datasets and a cutoff of 600 eV.", "search": "Paths were searched with the potential PET-MAD (PET-MAD-S 1.6, learned from r²SCAN without spin), with D3(BJ) added. From 1 choice of reacting atoms it relaxed 101 poses with the bonds half made, tried to climb from 8 of them to saddles, and drove the bonds from 10 other starts, and found 7 paths, repeats included. 2 of the lowest paths were then tried in DFT. The record gives one that runs downhill from the gas if there is one, and otherwise the lowest, preferring those without side reactions. Each saddle has a negative curvature in DFT, and was followed down on both sides. A lower path, or another reaction altogether, may exist. Any barrier between the gas and the path's start wasn't searched for in DFT.", "clusters": "A value “on a cluster” is the slab's in HSE06-D3(BJ), plus the named method's less HSE06-D3(BJ)'s on H12Cl2Si6Sn, which is cut from each structure around the reacting atoms, with H on its 10 cut bonds. A gas is its own cluster. Those runs are our DFT code's, all-electron and scalar-relativistic, with the functionals in x2c-TZVPPall with added diffuse functions, and with no counterpoise correction. CCSD(T) is on restricted Hartree–Fock orbitals, with a frozen core and frozen natural orbitals, in x2c-TZVPPall, and MP2 adds the step to x2c-QZVPPall with diffuse functions, without extrapolating. Whatever the cluster leaves out, such as most of a molecule's binding by dispersion, stays the hybrid's. As a test of the cut, the change from r²SCAN+rVV10 to HSE06-D3(BJ) in the barrier differs by 0.02 eV between cluster and slab, or 10% of that value.", "zero_point_terms": "They are harmonic, from the vibrations of 11 atoms at and around the reacting bonds, with all the others held. Each is for r²SCAN+rVV10's own states, and needn't suit a method whose value is between others.", "warnings": "The optimiser's points go through the program's interface for dynamics, which can warn of a trajectory's energy whenever the search jumps to an unrelated structure. A real change of electronic state at a given structure shows against its single point, and is then listed as a doubt."}, "known_errors": ["This sort of step missed our check against measurements. Against the measured activation energy of acetylene's sticking on Si(001), with zero-point terms added and the lowest of our mechanisms, r²SCAN+rVV10 was 0.50 eV too low (311% of its size). On the same structures the error was 0.48 eV (302%) in HSE06-D3(BJ), 0.41 eV (255%) in rev-vdW-DF2, 0.01 eV (6%) in RPBE. An apparent activation energy of sticking is only a rough measure of the saddle's energy from the gas.", "In 94 random steps of this kind, a second search with two to four times the tries found a path more than 0.1 eV lower, or one with no barrier, in 6, where barriers averaged 1.0 eV. Six slower ones hadn't ended, and neither search can find a mechanism that wasn't among its routes.", "On our structures, mostly of non-metals, VASP's single points repeated 133 of r²SCAN+rVV10's barriers to 0.008 eV on average (1% of their mean size), and 159 reaction energies to 0.012 eV (1%). A finer k-mesh moved such values by under 0.01 eV on average (under 1%), and by 0.17 eV at most.", "Energies are electronic ones, extrapolated to no smearing, with no zero-point, thermal or entropy terms and no spin–orbit coupling. They hold for this slab and coverage, and the slab's size wasn't varied for this case."], "doubts": ["Some of these results are doubtful; see the notes after them."], "reacting_bonds": {"site_and_mechanism": "the Sn atom bridges the two sites", "bonds_to_form": ["Sn83–Si5", "Sn83–Si2"]}, "outcome": "One saddle was found on the path.", "values": [{"quantity": "barrier", "definition": "The energy of the saddle less that of the path's start.", "eV": {"r²SCAN+rVV10": 0.19, "CCSD(T) on a cluster": 0.22, "HSE06-D3(BJ)": 0.2, "rev-vdW-DF2": 0.22, "RPBE": 0.14, "ωB97M-V on a cluster": 0.2, "r²SCAN+rVV10 on a finer k-mesh": 0.19, "r²SCAN+rVV10 in VASP": 0.19}, "agreement": "The slab's 3 methods with dispersion span 0.03 eV, or 16% of r²SCAN+rVV10's value.", "zero_point_term_to_add_eV": {"r²SCAN+rVV10": 0.0}}, {"quantity": "saddle's energy from the gas", "definition": "The energy of the saddle less that of the reactants apart. It's negative where the saddle lies below the gas's level.", "eV": {"r²SCAN+rVV10": -0.89, "CCSD(T) on a cluster": -0.77, "HSE06-D3(BJ)": -0.98, "rev-vdW-DF2": -0.74, "RPBE": -0.17, "ωB97M-V on a cluster": -0.8, "r²SCAN+rVV10 on a finer k-mesh": -0.88, "r²SCAN+rVV10 in VASP": -0.89}, "agreement": "The slab's 3 methods with dispersion agree on the sign, and span 0.24 eV, or 27% of r²SCAN+rVV10's value. RPBE, without dispersion, has the same sign as r²SCAN+rVV10.", "zero_point_term_to_add_eV": {"r²SCAN+rVV10": 0.02}}, {"quantity": "reverse barrier", "definition": "The energy of the saddle less that of the path's end.", "eV": {"r²SCAN+rVV10": 0.4, "CCSD(T) on a cluster": 0.41, "HSE06-D3(BJ)": 0.36, "rev-vdW-DF2": 0.16, "RPBE": 0.22, "ωB97M-V on a cluster": 0.3, "r²SCAN+rVV10 on a finer k-mesh": 0.4, "r²SCAN+rVV10 in VASP": 0.39}, "agreement": "The slab's 3 methods with dispersion span 0.24 eV, or 60% of r²SCAN+rVV10's value.", "zero_point_term_to_add_eV": {"r²SCAN+rVV10": -0.03}}, {"quantity": "adsorption energy, with a bond of the step's already formed", "definition": "The energy of the path's start less that of the reactants apart. In that state Si5–Sn83 formed already, so the step has begun. Only places near the reacting sites were searched.", "eV": {"r²SCAN+rVV10": -1.08, "CCSD(T) on a cluster": -0.99, "HSE06-D3(BJ)": -1.18, "rev-vdW-DF2": -0.96, "RPBE": -0.31, "ωB97M-V on a cluster": -1.0, "r²SCAN+rVV10 on a finer k-mesh": -1.07, "r²SCAN+rVV10 in VASP": -1.08}, "agreement": "The slab's 3 methods with dispersion agree on the sign, and span 0.22 eV, or 20% of r²SCAN+rVV10's value. RPBE, without dispersion, has the same sign as r²SCAN+rVV10.", "zero_point_term_to_add_eV": {"r²SCAN+rVV10": 0.02}}, {"quantity": "reaction energy", "definition": "The energy of the path's end less that of the reactants apart. It's negative where the step releases energy. The product is the minimum in which this path ends, and may not be the lowest.", "eV": {"r²SCAN+rVV10": -1.28, "CCSD(T) on a cluster": -1.17, "HSE06-D3(BJ)": -1.34, "rev-vdW-DF2": -0.91, "RPBE": -0.39, "ωB97M-V on a cluster": -1.1, "r²SCAN+rVV10 on a finer k-mesh": -1.28, "r²SCAN+rVV10 in VASP": -1.28}, "agreement": "The slab's 3 methods with dispersion agree on the sign, and span 0.43 eV, or 34% of r²SCAN+rVV10's value. RPBE, without dispersion, has the same sign as r²SCAN+rVV10.", "zero_point_term_to_add_eV": {"r²SCAN+rVV10": 0.05}}], "rate_constants": {"about": "log₁₀ of rates in s⁻¹ over one saddle at one site, by harmonic transition-state theory. Each takes its method's energies, and r²SCAN+rVV10's quantum vibrations of the atoms that the zero-point terms cover, with those under 50 cm⁻¹ raised to that. The spread is that of the methods with dispersion. It isn't the whole error, since tunnelling, other paths, anharmonic motion and the other atoms' entropy are left out. None is given where a barrier is too low for the theory, or from a molecule that the method binds by under 3kT. They haven't been checked against measurements, and aren't rates of growth or etching.", "tables": [{"of": "From the gas over the saddle. It's for a free site and an ideal gas at 1 Torr, and holds while adsorbed molecules mostly desorb again. None is given where they would mostly fill the site.", "rates": [{"celsius": 800, "log10_per_second": {"r²SCAN+rVV10": null, "CCSD(T) on a cluster": 4.3, "HSE06-D3(BJ)": null, "rev-vdW-DF2": 4.2, "RPBE": 1.6, "ωB97M-V on a cluster": null}}, {"celsius": 1000, "log10_per_second": {"r²SCAN+rVV10": null, "CCSD(T) on a cluster": 3.9, "HSE06-D3(BJ)": null, "rev-vdW-DF2": 3.8, "RPBE": 1.6, "ωB97M-V on a cluster": 4.0}}]}, {"of": "From the path's start over the saddle. The molecule can desorb instead, so this doesn't rank gases by how readily they react.", "rates": [{"celsius": 400, "log10_per_second": {"r²SCAN+rVV10": 11.0, "CCSD(T) on a cluster": 10.8, "HSE06-D3(BJ)": 11.0, "rev-vdW-DF2": 10.8, "RPBE": 11.4, "ωB97M-V on a cluster": 11.0}, "spread_in_decades": 0.2}, {"celsius": 600, "log10_per_second": {"r²SCAN+rVV10": 11.4, "CCSD(T) on a cluster": 11.2, "HSE06-D3(BJ)": 11.3, "rev-vdW-DF2": 11.2, "RPBE": 11.7, "ωB97M-V on a cluster": 11.3}, "spread_in_decades": 0.2}, {"celsius": 800, "log10_per_second": {"r²SCAN+rVV10": 11.6, "CCSD(T) on a cluster": 11.4, "HSE06-D3(BJ)": 11.5, "rev-vdW-DF2": 11.4, "RPBE": 11.8, "ωB97M-V on a cluster": 11.5}, "spread_in_decades": 0.2}, {"celsius": 1000, "log10_per_second": {"r²SCAN+rVV10": 11.7, "CCSD(T) on a cluster": 11.6, "HSE06-D3(BJ)": 11.7, "rev-vdW-DF2": 11.6, "RPBE": null, "ωB97M-V on a cluster": 11.7}, "spread_in_decades": 0.1}]}, {"of": "Backwards from the path's end over the saddle.", "rates": [{"celsius": 400, "log10_per_second": {"r²SCAN+rVV10": 10.0, "CCSD(T) on a cluster": 9.9, "HSE06-D3(BJ)": 10.3, "rev-vdW-DF2": 11.7, "RPBE": 11.3, "ωB97M-V on a cluster": 10.7}, "spread_in_decades": 1.8}, {"celsius": 600, "log10_per_second": {"r²SCAN+rVV10": 10.7, "CCSD(T) on a cluster": 10.6, "HSE06-D3(BJ)": 10.9, "rev-vdW-DF2": 12.0, "RPBE": 11.7, "ωB97M-V on a cluster": 11.2}, "spread_in_decades": 1.4}, {"celsius": 800, "log10_per_second": {"r²SCAN+rVV10": 11.1, "CCSD(T) on a cluster": 11.0, "HSE06-D3(BJ)": 11.2, "rev-vdW-DF2": 12.2, "RPBE": 11.9, "ωB97M-V on a cluster": 11.5}, "spread_in_decades": 1.2}, {"celsius": 1000, "log10_per_second": {"r²SCAN+rVV10": 11.4, "CCSD(T) on a cluster": 11.3, "HSE06-D3(BJ)": 11.5, "rev-vdW-DF2": 12.3, "RPBE": 12.1, "ωB97M-V on a cluster": 11.8}, "spread_in_decades": 1.0}]}]}, "notes": ["In the potential, 1 of the 7 paths that were found reached the product with no saddle."], "states": {"about": "All of these are r²SCAN+rVV10's, unless a key names another method. An atom's number is its place in the cell, and a bonded neighbour is any atom within about 1.3 times the sum of the covalent radii, which at a saddle can be a mere contact. Energies count from the surface before the step, with any arriving gas far away. An imaginary wavenumber is from DFT's curvature along a direction that the optimiser's model gave, so its size is a lower limit. Stiff vibrations are the harmonic ones above 1300 cm⁻¹, of the atoms around the reacting bonds alone. Bader's charges are left out where their basins were doubtful, and on a slab with covalent bonds between like atoms, where their signs can mislead. Löwdin's are on another scale, and are too positive by the electrons that their orbitals miss, as their mean shows. A slab's gap and edges are those of the whole thin slab at its k-points, surface states and underside included, so they aren't the material's own. Those points omit Γ, so they can overstate even the slab's gap, and serve only to compare states. Where a molecule has no bound empty level, its LUMO is a state of its box. The dipole is the whole cell's, and is positive where its positive end is on top.", "in_order": [{"state": "the surface before the step", "is": "a minimum", "stiff_vibrations_per_cm": [2136, 2160], "bonded_neighbours_Å": {"Si2": "Si5 2.28, Si4 2.37, Si14 2.41", "Si5": "Si2 2.28, Si17 2.32, Si3 2.34"}, "loewdin_charges_e": {"Si2": -0.14, "Si5": 0.22, "mean of all atoms": 0.04}, "gap_eV": {"r²SCAN+rVV10": 1.0, "HSE06-D3(BJ)": 1.41}, "band_edges_from_the_vacuum_eV": {"r²SCAN+rVV10": {"highest_filled": -5.14, "lowest_empty": -4.15}, "HSE06-D3(BJ)": {"highest_filled": -5.35, "lowest_empty": -3.94}}, "dipole_e_Å": -0.07}, {"state": "the arriving gas", "is": "a molecule of SnCl₂", "bonded_neighbours_Å": {"Sn83": "Cl84 2.37, Cl85 2.37"}, "loewdin_charges_e": {"Sn83": 0.79, "mean of all atoms": 0.04}, "homo_lumo_gap_eV": {"r²SCAN+rVV10": 3.53, "HSE06-D3(BJ)": 4.16}}, {"state": "the path's start", "is": "a minimum", "energy_eV": -1.08, "lengths_Å": {"Sn83–Si5": 2.89, "Sn83–Si2": 4.17}, "stiff_vibrations_per_cm": [2161, 2175], "bonded_neighbours_Å": {"Si2": "Si5 2.29, Si14 2.31, Si4 2.32", "Si5": "Si2 2.29, Si3 2.37, Si17 2.42, Sn83 2.89", "Sn83": "Cl84 2.43, Cl85 2.43, Si5 2.89"}, "loewdin_charges_e": {"Si2": 0.25, "Si5": -0.09, "Sn83": 0.56, "mean of all atoms": 0.04}, "gap_eV": {"r²SCAN+rVV10": 0.82, "HSE06-D3(BJ)": 1.21}, "dipole_e_Å": -0.69}, {"state": "the saddle", "is": "a saddle", "energy_eV": -0.89, "lengths_Å": {"Sn83–Si5": 2.78, "Sn83–Si2": 3.35}, "imaginary_wavenumber_per_cm": 43, "stiff_vibrations_per_cm": [2163, 2169], "bonded_neighbours_Å": {"Si2": "Si5 2.30, Si14 2.31, Si4 2.33", "Si5": "Si2 2.30, Si3 2.36, Si17 2.37, Sn83 2.78", "Sn83": "Cl85 2.40, Cl84 2.41, Si5 2.78"}, "loewdin_charges_e": {"Si2": 0.26, "Si5": -0.12, "Sn83": 0.57, "mean of all atoms": 0.04}, "gap_eV": {"r²SCAN+rVV10": 0.78, "HSE06-D3(BJ)": 1.17}, "dipole_e_Å": -0.8}, {"state": "the path's end", "is": "a minimum", "energy_eV": -1.28, "lengths_Å": {"Sn83–Si5": 2.61, "Sn83–Si2": 2.61}, "stiff_vibrations_per_cm": [2170, 2172], "bonded_neighbours_Å": {"Si2": "Si14 2.34, Si4 2.35, Si5 2.35, Sn83 2.61", "Si5": "Si17 2.34, Si3 2.35, Si2 2.35, Sn83 2.61", "Sn83": "Cl84 2.35, Cl85 2.35, Si5 2.61, Si2 2.61"}, "loewdin_charges_e": {"Si2": -0.05, "Si5": -0.05, "Sn83": 0.8, "mean of all atoms": 0.04}, "gap_eV": {"r²SCAN+rVV10": 1.62, "HSE06-D3(BJ)": 2.06}, "dipole_e_Å": -0.51}]}, "structures": {"about": "Positions in Å of the reacting groups and the atoms that hold them, with the vacuum along +z. The slab is periodic in its plane, so two bonded atoms may be printed a cell apart. The minima and saddles are r²SCAN+rVV10's.", "the path's start": "Si2 3.98 1.69 14.46; Si3 7.68 1.40 14.91; Si4 1.94 2.73 14.84; Si5 5.83 2.87 15.12; Si14 3.87 -0.06 12.95; Si17 5.73 4.07 13.02; Sn83 5.39 3.59 17.89; Cl84 7.71 2.91 18.21; Cl85 5.81 5.99 18.03", "the saddle": "Si2 3.94 1.64 14.49; Si3 7.64 1.39 14.87; Si4 1.91 2.72 14.87; Si5 5.81 2.87 15.01; Si14 3.84 -0.08 12.94; Si17 5.77 4.10 12.98; Sn83 4.94 2.37 17.60; Cl84 7.19 2.62 18.46; Cl85 4.01 4.46 18.34", "the path's end": "Si2 3.84 1.37 14.80; Si3 7.68 1.36 14.84; Si4 1.92 2.72 14.84; Si5 5.77 2.71 14.80; Si14 3.81 -0.09 12.97; Si17 5.80 4.16 12.97; Sn83 4.80 2.05 17.13; Cl84 6.14 0.79 18.61; Cl85 3.48 3.33 18.59"}, "notes_on_the_results": {"doubts": ["One of the potential's lowest adsorbed complexes reacted as DFT relaxed it, by this step or another, so there may be a way with no barrier, or a deeper well before the saddle."]}, "run_times": ["relaxations with the learned potential PET-MAD and D3(BJ) (82 atoms): 29 s on 8 vCPUs (AMD EPYC).", "search for the step's paths with the learned potential PET-MAD and D3(BJ) (85 atoms): 605 s on 16 vCPUs (Intel Xeon).", "r²SCAN+rVV10 relaxation in our DFT code, with the learned potential PET-MAD choosing the steps, 3 runs (82 to 85 atoms): 39 to 168 s each on 16 vCPUs (AMD EPYC, Intel Xeon 6975P-C).", "r²SCAN+rVV10 single point in our DFT code, with a search for lower electronic states, 7 runs (82 to 85 atoms): 59 to 247 s each on 16 vCPUs (AMD EPYC, Intel Xeon).", "r²SCAN+rVV10 relaxation of a molecule in our DFT code, with the learned potential PET-MAD choosing the steps (3 atoms): 27 s on 8 vCPUs (AMD EPYC 9755).", "r²SCAN+rVV10 single point of a molecule in our DFT code, with a search for lower electronic states, 2 runs (3 atoms): 38 to 41 s each on 8 vCPUs (Intel Xeon).", "r²SCAN+rVV10 search for saddles and their ends in our DFT code, with the learned potential PET-MAD choosing the steps (85 atoms): 1,198 s on 16 vCPUs (Intel Xeon 6975P-C).", "rev-vdW-DF2 single point of a molecule in our DFT code, with a search for lower electronic states (3 atoms): 28 s on 8 vCPUs (Intel Xeon).", "RPBE single point of a molecule in our DFT code, with a search for lower electronic states (3 atoms): 9 s on 8 vCPUs (Intel Xeon).", "HSE06-D3(BJ) single point of a molecule in our DFT code, with a search for lower electronic states (3 atoms): 26 s on 8 vCPUs (Intel Xeon).", "rev-vdW-DF2 single point in our DFT code, with a search for lower electronic states (82 atoms): 45 s on 16 vCPUs (AMD EPYC).", "RPBE single point in our DFT code, with a search for lower electronic states (82 atoms): 38 s on 16 vCPUs (AMD EPYC).", "HSE06-D3(BJ) single point in our DFT code, with a search for lower electronic states (82 atoms): 13 s on one H200.", "rev-vdW-DF2 single points on 3 structures in our DFT code, with a search for lower electronic states (85 atoms): 161 s on 16 vCPUs (AMD EPYC).", "RPBE single points on 3 structures in our DFT code, with a search for lower electronic states (85 atoms): 295 s on 16 vCPUs (Intel Xeon).", "HSE06-D3(BJ) single points on 3 structures in our DFT code, with a search for lower electronic states (85 atoms): 876 s on 16 vCPUs (AMD EPYC).", "r²SCAN+rVV10 single points on 3 structures in our DFT code, with a search for lower electronic states (85 atoms): 479 s on 16 vCPUs (AMD EPYC).", "r²SCAN+rVV10 force constants by finite differences in our DFT code, 4 runs (82 to 85 atoms): 237 to 2,139 s each on 16 vCPUs (AMD EPYC, Intel Xeon).", "r²SCAN+rVV10 force constants by finite differences in our DFT code (3 atoms): 81 s on 8 vCPUs (Intel Xeon).", "single points of a molecule or a capped cluster in HSE06-D3(BJ), ωB97M-V, r²SCAN+rVV10, in a triple-zeta basis, in our DFT code, 5 runs (3 to 21 atoms): 7 to 62 s each on 8 vCPUs (AMD EPYC, Intel Xeon).", "CCSD(T) of a molecule or a capped cluster in a triple-zeta basis, with MP2 in a quadruple-zeta one, in our DFT code (18 atoms): 57 s on 16 vCPUs (AMD EPYC).", "CCSD(T) of a molecule or a capped cluster in a triple-zeta basis, with MP2 in a quadruple-zeta one, in our DFT code (3 atoms): 12 s on 8 vCPUs (Intel Xeon).", "CCSD(T) of a molecule or a capped cluster in a triple-zeta basis, with MP2 in a quadruple-zeta one, in our DFT code, 3 runs (21 atoms): 134 to 216 s each on 32 vCPUs (AMD EPYC 9755, Intel Xeon)."]}